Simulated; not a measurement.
{"formula": "Co3O4", "space_group": "Fd-3m", "property": "the optical frequencies, with the atoms that move in each", "method": {"name": "lattice dynamics at Γ, starting from the crystal as relaxed in BLYP", "program": "our DFT code", "run_in": "BLYP", "as_run": ["Our DFT code calculated the vibrations at Γ by perturbation theory in BLYP, for the relaxed crystal, in its magnetic order."], "in_general": "The harmonic frequencies at the zone centre of the primitive cell are calculated in the ground state's own method and magnetic order, for a metal or an insulator. They leave out the longitudinal shift, anharmonicity and the rest of the zone, so they can't show that a crystal is stable. Against 15 or more crystals' measurements, r²SCAN's and HSE06's highest frequency was typically 2 or 3% off, more if soft. Our DFT code gives the force constants, or VASP the forces on displaced atoms, from which our own scripts take them. The scripts impose the crystal's symmetry and the acoustic sum rule, and find the modes."}, "notes": ["Our DFT code calculated the vibrations at Γ by perturbation theory in BLYP, for the relaxed crystal, in its magnetic order."], "structure": {"origin_choice": 2, "cell": {"a": 8.205}, "sites": [["Co", "8a", 0.125, 0.125, 0.125], ["Co", "16d", 0.5, 0.5, 0.5], ["O", "32e", 0.263, 0.263, 0.263]], "relaxed_in": "BLYP", "starting_structure": "a measured one from the Crystallography Open Database"}, "values": {"lowest_optical_vibration_at_Γ_in_cm⁻¹": 180, "highest_vibration_at_Γ_without_the_longitudinal_shift_in_cm⁻¹": 605}, "notes_on_the_results": {"notes": ["Optical vibrations at Γ in cm⁻¹, each with the element that has the largest share of its kinetic energy: 180 (×3, 93% Co), 210 (×3, 90% Co), 226 (×3, 83% Co), 328 (×2, 100% Co), 357 (×3, 93% Co), 406 (×3, 100% O), 434 (100% Co), 436 (×2, 100% O), 465 (×3, 94% O), 466 (×3, 83% O), 494 (×2, 100% O), 505 (×3, 68% O), 546 (×3, 98% O), 567 (×3, 89% O), 602 (100% O), 605 (100% O). In a polar crystal these are the transverse frequencies.", "Each element's frequency in cm⁻¹, if one of its atoms moved in every primitive cell, all in step, with the other atoms held, as a root mean square over sites and directions: Co 300 and O 482. The root mean square of all the frequencies at Γ, with the three acoustic ones as zero, is 414 cm⁻¹."]}, "run_times": {"this_calculation": ["Our DFT code, BLYP DFPT Γ-point phonons with their ground state (14 atoms, 7×7×7 k-mesh, spin-polarised): 4.2 min on 16 vCPUs (AMD EPYC)."]}}